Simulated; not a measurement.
{"formula": "Sc5In2Sb", "space_group": "I4/mcm", "property": "electric field gradients and quadrupole couplings", "method": {"name": "r²SCAN", "program": "dft", "known_error": "In our tests on 74 crystals, none a known magnet or with a U, 83 quadrupole couplings lay typically 10% from the measured ones, but small ones can be far off, and in four salts with nearly degenerate d orbitals Fe's Mössbauer splittings were mostly 1.6 to 3 times too large."}, "notes": ["The gradients are for atoms at rest. Vzz is the tensor's principal value of largest size. A coupling is the size of eQVzz/h, for the isotope's tabulated quadrupole moment Q (Stone, IAEA, INDC(NDS)-0833, 2021). A site's number counts its element's sites in the structure's order.", "Spin–orbit coupling is left out, which can move the gradients at and beside In and Sb. In our tests it moved some heavy elements' by next to nothing, and Bi's in Bi₂Se₃ by over half.", "The gradients are those of the magnetic state, whose order, uneven filling of the orbitals or slight distortion can give a site a gradient or an asymmetry that the structure's symmetry forbids. Where it makes a site's atoms differ, the largest is given. An NQR line leaves out the hyperfine field of that order, which would split it."], "caution": "Some of these results are doubtful; see the notes after them.", "structure": {"cell": {"a": 7.685, "c": 12.688}, "sites": [["Sc", "4c", 0, 0, 0], ["Sc", "16l", 0.1583, 0.6583, 0.1544], ["In", "8h", 0.3626, 0.8626, 0], ["Sb", "4a", 0, 0, 0.25]], "relaxed_in": "r²SCAN", "starting_structure": "a guess, made by putting other elements into a known structure and scaling its cell"}, "values": {"sites": {"Sc1": {"Vzz_1e21_V_per_m2": 5.39, "asymmetry": 0.0, "isotope": "45Sc", "quadrupole_coupling_size_MHz": 28.7, "highest_NQR_line_MHz": 6.15}, "Sc2": {"Vzz_1e21_V_per_m2": 1.61, "asymmetry": 0.55, "isotope": "45Sc", "quadrupole_coupling_size_MHz": 8.55, "highest_NQR_line_MHz": 1.78}, "In": {"Vzz_1e21_V_per_m2": -8.38, "asymmetry": 0.68, "isotope": "115In", "quadrupole_coupling_size_MHz": 156, "highest_NQR_line_MHz": 25.1}, "Sb": {"Vzz_1e21_V_per_m2": -1.26, "asymmetry": 0.0, "Vzz_axis": "along c (towards a neighbouring Sc)", "isotope": "121Sb", "quadrupole_coupling_size_MHz": 16.6, "highest_NQR_line_MHz": 4.97}}}, "ground_state": {"method": "r²SCAN", "program": "dft", "energy_above_hull_meV_per_atom": 66, "magnetic_order": "ferromagnetic"}, "notes_on_the_results": {"notes": ["By Löwdin's projections, Sb's p orbital along the axis of Vzz holds 1.36 electrons, and the two across it 1.34 each on average. These counts move charge from anions to cations, so they compare only between sites with like neighbours, and to about 0.03 electron. In our tests an imbalance of under 0.2 electron followed the gradient poorly.", "At Sc1, Sc2 and In, a coarser mesh of k-points may change the gradient by up to a quarter, or by 0.04 × 10²¹ V/m² where it is small.", "The remaining notes are on the crystal's structure and ground state.", "DFT often gives a metal weak moments that the real one lacks, so this one's may not be real."]}, "run_times": {"this_property": ["r²SCAN single point with electric field gradients, 2 runs (16 atoms, spin-polarised): 20 s (245 k-points) and 51 s (600 k-points) on 16 vCPUs (AMD EPYC).", "r²SCAN single point (16 atoms, 245 k-points, spin-polarised): 36 s on 16 vCPUs (AMD EPYC).", "Together these used 29 vCPU-minutes."]}}